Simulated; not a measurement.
{"formula": "CaCuAs", "space_group": "P6_3/mmc", "property": "electronic permittivity and Born charges", "method": {"name": "HSE06 perturbation theory, with the ions held, on the structure from r²SCAN", "program": "dft", "known_error": "In our tests of HSE06 on 19 crystals without moments, the electronic permittivity was typically 2% from the measured one, and at worst 35% too low."}, "notes": ["The indices and the reflectance, at normal incidence, hold well below the gap and above the vibrations, and the polarisability is by Clausius and Mossotti's relation. A single permittivity is a mean over directions, and the single index and the reflectance follow from the mean electronic permittivity. The principal indices are listed lowest first, and the birefringence is their spread.", "Tensors have x along a and y in the plane of a and b, and a Born tensor is that of the atom at its site's listed position, with a row for each direction of the field.", "The structure's stability wasn't tested in HSE06."], "caution": "Some of these results are doubtful; see the notes after them.", "structure": {"cell": {"a": 4.158, "c": 7.945}, "sites": [["Ca", "2a", 0, 0, 0], ["Cu", "2c", "1/3", "2/3", 0.25], ["As", "2d", "1/3", "2/3", 0.75]], "relaxed_in": "r²SCAN", "starting_structure": "a calculated one from the Materials Project"}, "values": {"electronic_permittivity": 10.9, "refractive_index": 3.31, "principal_refractive_indices": [3.077, 3.415, 3.415], "birefringence": 0.337, "reflectance_below_the_gap": 0.287, "electronic_polarisability_Å3_per_formula_unit": 10.9, "electronic_permittivity_tensor": [[11.7, 0, 0], [0, 11.7, 0], [0, 0, 9.47]], "born_charges_e": [{"site": "Ca", "mean": 2.47, "tensor": [[2.3, 0, 0], [0, 2.3, 0], [0, 0, 2.83]]}, {"site": "Cu", "mean": 0.45, "tensor": [[0.63, 0, 0], [0, 0.63, 0], [0, 0, 0.09]]}, {"site": "As", "mean": -2.92}]}, "ground_state": {"method": "r²SCAN", "program": "dft", "energy_above_hull_meV_per_atom": 0, "magnetic_order": "none"}, "notes_on_the_results": {"notes": ["Where the gap without exact exchange is narrow or closed, as it is here, HSE06's electronic permittivity can be far off.", "The remaining notes are on the crystal's structure and ground state.", "In r²SCAN, a gap as narrow as this crystal's is often half the real one, or less."]}, "run_times": {"this_property": ["HSE06 single point (6 atoms, 81 k-points): 11 s on 16 vCPUs (AMD EPYC).", "HSE06 DFPT permittivity and Born charges with their ground state (6 atoms, 81 k-points, 3,328-point k-mesh for the field's response in a reduced basis, 18-point k-mesh for the exact exchange in that response): 13 min on 32 vCPUs (AMD EPYC).", "Together these used 7.2 vCPU-hours."]}}